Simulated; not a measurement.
{"formula": "Mg3N2", "space_group": "P6_3/mmc", "property": "electric field gradients and quadrupole couplings", "method": {"name": "r²SCAN", "program": "dft", "known_error": "In our tests on 74 crystals, 83 quadrupole couplings of various elements lay typically 10% from the measured ones, and within 25% four times in five, though small ones can be far off."}, "notes": ["The gradients are for atoms at rest. Vzz is the tensor's principal value of largest size. A coupling is the size of eQVzz/h, for the isotope's tabulated quadrupole moment Q (Stone, IAEA, INDC(NDS)-0833, 2021). A site's number counts its element's sites in the structure's order.", "The remaining notes are on the crystal's structure and ground state.", "The gap in r²SCAN is typically 20 to 30% too narrow, by our tests."], "caution": "The crystal's structure or ground state is in some doubt; see the notes after the results.", "structure": {"cell": {"a": 3.458, "c": 12.08}, "sites": [["Mg", "2b", 0, 0, 0.25], ["Mg", "4f", "1/3", "2/3", 0.0793], ["N", "2a", 0, 0, 0], ["N", "2c", "1/3", "2/3", 0.25]], "relaxed_in": "r²SCAN", "starting_structure": "a guess, made by putting other elements into another crystal's structure, and relaxing or resizing it with learned potentials"}, "values": {"sites": {"Mg1": {"Vzz_1e21_V_per_m2": 6.09, "asymmetry": 0.0, "isotope": "25Mg", "quadrupole_coupling_size_MHz": 29.3, "highest_NQR_line_MHz": 8.79}, "Mg2": {"Vzz_1e21_V_per_m2": -1.84, "asymmetry": 0.0, "isotope": "25Mg", "quadrupole_coupling_size_MHz": 8.87, "highest_NQR_line_MHz": 2.66}, "N1": {"Vzz_1e21_V_per_m2": 0.8, "asymmetry": 0.0, "Vzz_axis": "along c", "isotope": "14N", "quadrupole_coupling_size_MHz": 0.394, "highest_NQR_line_MHz": 0.296}, "N2": {"Vzz_1e21_V_per_m2": 1.9, "asymmetry": 0.0, "Vzz_axis": "along c (towards a neighbouring Mg)", "isotope": "14N", "quadrupole_coupling_size_MHz": 0.938, "highest_NQR_line_MHz": 0.703}}}, "ground_state": {"method": "r²SCAN", "program": "dft", "energy_above_hull_meV_per_atom": 67, "magnetic_order": "none"}, "notes_on_the_results": {"notes": ["By Löwdin's projections, N1's p orbital along the axis of Vzz holds 1.67 electrons, and the two across it 1.68 each on average; N2's p orbital along the axis of Vzz holds 1.67 electrons, and the two across it 1.73 each on average. These counts move charge from anions to cations, so they compare only between sites with like neighbours, and to about 0.03 electron. In our tests an imbalance of under 0.2 electron followed the gradient poorly.", "The remaining notes are on the crystal's structure and ground state.", "The crystal lies 67 meV per atom above another structure of this formula, one from the Materials Project in space group Ia-3."]}, "run_times": {"this_property": ["r²SCAN single point with electric field gradients (10 atoms, 363 k-points): 5 s on 4 vCPUs (AMD EPYC).", "r²SCAN single point (10 atoms, 363 k-points): 8 s on 4 vCPUs (AMD EPYC).", "Together these used 52 vCPU-seconds."]}}